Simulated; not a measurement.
{"formula": "ScPuNSe2", "space_group": "P4/nmm", "property": "relaxed structure and formation energy", "method": {"name": "r²SCAN", "program": "dft", "known_error": "On compounds of Pa to Cm in our tests, with or without rVV10, it missed over 50 measured formation enthalpies by 0.07 to 0.08 eV per atom and 147 volumes by 2.2% on average."}, "notes": ["A learned potential took the relaxation's first steps, and DFT finished it. No distortion of lower symmetry was looked for, except any that an order of spins or orbitals brings, so the crystal may be unstable against one.", "In our tests the cohesive energies of 22 transition metals missed by 0.4 eV per atom on average, and a compound carries its elements' errors in proportion.", "In our tests the cohesive energies of Th to Cm missed by up to 1 eV per atom.", "The density takes Pu's mass number as 244.", "The states at the Fermi level are averaged over about 0.1 eV.", "A label such as Se1 counts that element's sites, in the structure's order.", "A partly filled 5f shell has several states in r²SCAN, and a calculation can end in one that is up to 0.1 eV per atom above the lowest, with another gap and another ranking of the magnetic orders. In our tests, r²SCAN's volumes for metals with moments on plutonium ran from 6% too small to 10% too large.", "The moments on plutonium are the spins alone, without the orbital moment, which opposes the spin and is usually as large or larger. The real moments on plutonium, and their order, may be quite different, and in many such metals they vanish.", "Plutonium has no stable isotope, so this crystal is radioactive.", "r²SCAN can give a metal moments that are too large, or that the real one lacks, and can choose the wrong order."], "caution": "Some of these results are doubtful; see the notes after them.", "structure": {"origin_choice": 2, "cell": {"a": 3.869, "c": 13.698}, "sites": [["Sc", "2c", 0.25, 0.25, 0.3845], ["Pu", "2c", 0.25, 0.25, 0.9162], ["N", "2a", 0.75, 0.25, 0], ["Se", "2c", 0.25, 0.25, 0.2004], ["Se", "2c", 0.25, 0.25, 0.5926]], "relaxed_in": "r²SCAN", "before_relaxation": {"source": "a calculated one from the Alexandria database", "space_group": "P4/nmm", "origin_choice": 2, "cell": {"a": 3.839, "c": 13.818}, "sites": [["Sc", "2c", 0.25, 0.25, 0.3842], ["Pu", "2c", 0.25, 0.25, 0.9168], ["N", "2a", 0.75, 0.25, 0], ["Se", "2c", 0.25, 0.25, 0.199], ["Se", "2c", 0.25, 0.25, 0.5919]]}}, "values": {"formation_energy_eV_per_atom": -1.778, "cohesive_energy_eV_per_atom": 5.2, "band_gap_eV": 0.0, "states_at_fermi_level_per_eV_per_atom": 0.23, "unenhanced_sommerfeld_coefficient_mJ_per_K2_per_mol_of_atoms": 0.54, "density_g_per_cm3": 7.47, "volume_Å3_per_atom": 20.5, "magnetic_order": "ferromagnetic", "kind_of_order_is_decided_in_this_method": false, "net_moment_μB_per_formula_unit": 3.86, "dimensions_of_bonding": 3, "is_polar": false, "nearest_neighbours_Å": {"Pu–N": 2.25, "Sc–Se": 2.52}, "neighbours": {"Sc": "6 Se (1 at 2.52, 4 at 2.75 and 1 at 2.85 Å) [ScSe₆ octahedron, uneven bonds, angles 83 to 97°]", "Pu": "4 N at 2.25 Å and 4 Se at 3.17 Å [1 more Se at 3.89 Å]", "N": "4 Pu at 2.25 Å", "Se1": "1 Sc at 2.52 Å and 4 Pu at 3.17 Å", "Se2": "5 Sc (4 at 2.75 and 1 at 2.85 Å)"}, "shortest_distances_of_other_pairs_Å": {"Pu–Pu": 3.57, "Sc–Sc": 3.87}}, "notes_on_the_results": {"notes": ["Through its 6 Se, Sc shares edges with 8 Sc, and corners with 4 Sc (Sc–Se–Sc 167°) and 4 Pu. Through its 4 N and 4 Se, Pu shares faces with 4 Pu, edges with 4 Pu, and corners with 4 Sc and 4 Pu.", "The formation energy is relative to hcp Sc (ferromagnetic in r²SCAN, unlike the real metal; the moments lower that metal by about 40 meV per Sc atom), distorted δ-Pu (not its usual form, antiferromagnetic in r²SCAN, unlike the real metal), N₂ molecules and trigonal Se.", "No energy above the hull was calculated in this method.", "The magnetic order is undecided, since the lowest states are too close to rank with confidence.", "An order of the f orbitals shifts atoms by up to 0.05 Å, which is averaged out in the structure that is given. Before that averaging, Pu has 4 N (2 at 2.21 and 2 at 2.28 Å).", "Its electrons could fill whole bands, but these overlap the next by at least 1.26 eV. Spin–orbit coupling, which is left out, splits the 5f bands of plutonium, and DFT can miss strong correlation in them, so the real states at the Fermi level may be quite different.", "The f electrons can settle in several states here, and a plain start needn't reach the lowest. So after a first relaxation and search of the magnetic orders, the DFT code searched for it, on coarse settings and with no symmetry imposed. The r²SCAN structure and order were then found again, starting from that search's orbitals, which may have less symmetry than the structure that is given. A lower state may still exist, as in a larger cell. Each search of the orbitals was also tried with a negligible U, of 10⁻⁶ eV, which can change where it ends. The crystal isn't compared with competing phases, since their orbitals weren't searched in that way. The ground state wasn't run with spin–orbit coupling, since such a run can't be started from chosen orbitals here."]}, "run_times": {"relaxation_and_ground_state": ["The learned potential PET-OMat, first guess at the structure, which DFT may not use (10 atoms): 6 s on 4 vCPUs (Intel Xeon).", "r²SCAN single point, 23 runs (spin-polarised): from 33 s (10 atoms, 50 k-points) to 1.9 h (10 atoms, 512 k-points) on 4 vCPUs (Intel Xeon), summing to 5.2 h.", "r²SCAN single point, 10 runs (spin-polarised): from 22 s (20 atoms, 98 k-points, light settings) to 16 min (20 atoms, 224 k-points) on 16 vCPUs (Intel Xeon), summing to 53 min.", "r²SCAN single point (40 atoms, 64 k-points, spin-polarised, light settings): 14 min on 32 vCPUs (Intel Xeon).", "r²SCAN relaxation, 6 runs (spin-polarised): from 78 s (10 atoms, 196 k-points, 7 steps) to 50 min (20 atoms, 224 k-points, 4 steps) on 16 vCPUs (Intel Xeon), summing to 1.8 h.", "r²SCAN relaxation (10 atoms, 196 k-points, spin-polarised, 14 steps): 52 min on 4 vCPUs (Intel Xeon).", "r²SCAN search for the lowest filling of the orbitals, 6 runs (spin-polarised, light settings): from 32 s (10 atoms, 16 k-points) to 3.3 min (20 atoms, 15 k-points) on 4 vCPUs (Intel Xeon), summing to 9.8 min.", "r²SCAN single point with band energies (10 atoms, 448 k-points, bands at 338 k-points, spin-polarised): 45 min on 4 vCPUs (Intel Xeon).", "Together these used 79 vCPU-hours."]}}